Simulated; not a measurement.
{"formula": "HgAsP", "space_group": "P1", "property": "orbital make-up of the electronic states", "method": {"name": "r²SCAN, with Löwdin's projections of the states", "program": "our DFT code", "known_error": "In our tests on 61 crystals, our DFT code and VASP agreed within 0.05 eV on a centre and 1 point on a share nine times in ten, but another choice of orbitals often changes a share by 10 to 60% of itself, and typically moves a centre by 0.1 eV, or by 0.3 for an early metal's d and 0.7 for a metal's p."}, "notes": ["Our DFT code projects the states on free atoms' orbitals, made orthogonal by Löwdin's method, and our own script averages over energy, so counts and shares are approximate.", "A shell's centre is the mean energy of the middle 80% of its filled states, over all its element's atoms, and its marks are the means around their 10% and 90% points. Its count includes its share of the bonds, so a formally empty shell has one too.", "Energies are from the valence-band top, and states are counted down to −17 eV. A shell may have gaps between its marks, so its centre is a mean and needn't be a level. Weight in a distant band can pull a mark far out, and the centre too.", "The shares of the highest filled and the lowest empty state are means over any states that are degenerate with them. Those within 0.3 eV can differ, since a flatter band nearby can outweigh that state.", "These states are calculated without spin–orbit coupling, which would split Hg 5d."], "caution": "Some of these results are doubtful; see the notes after them.", "values": {"filled_shells": {"Hg 5d": {"electrons_per_atom": 9.9, "centre_eV": -6.82, "lower_mark_eV": -7.7, "upper_mark_eV": -6.1}, "As 4s": {"electrons_per_atom": 1.8, "centre_eV": -10.69, "lower_mark_eV": -13.9, "upper_mark_eV": -3.9}, "As 4p": {"electrons_per_atom": 3.4, "centre_eV": -3.49, "lower_mark_eV": -8.8, "upper_mark_eV": -0.9}, "P 3p": {"electrons_per_atom": 3.5, "centre_eV": -3.69, "lower_mark_eV": -9.4, "upper_mark_eV": -0.9}}, "shares_within_0.3_eV_of_the_valence_band_top_percent": {"P 3p": 30, "As 4p": 29, "As 4s": 2, "Hg 5d": 2, "the rest": 36}, "shares_within_0.3_eV_of_the_conduction_band_bottom_percent": {"As 4p": 38, "P 3p": 26, "As 4s": 6, "Hg 5d": 1, "the rest": 30}, "shares_of_the_highest_filled_state_percent": {"P 3p": 29, "As 4p": 22, "Hg 5d": 3, "As 4s": 1, "the rest": 45}, "shares_of_the_lowest_empty_state_percent": {"As 4p": 37, "P 3p": 28, "As 4s": 6, "the rest": 29}}, "structure": {"cell": {"a": 4.883, "b": 5.065, "c": 6.478, "alpha": 73.37, "beta": 75.66, "gamma": 72.63}, "sites": [["Hg", "1a", 0, 0, 0], ["Hg", "1a", 0.4805, 0.4806, 0.0068], ["As", "1a", 0.6725, 0.7493, 0.3353], ["As", "1a", 0.6965, 0.9889, 0.6137], ["P", "1a", 0.0011, 0.3004, 0.4091], ["P", "1a", 0.2326, 0.3051, 0.6615]], "relaxed_in": "r²SCAN", "starting_structure": "a calculated one from the Alexandria database"}, "ground_state": {"method": "r²SCAN", "program": "our DFT code", "energy_above_hull_meV_per_atom": 83, "magnetic_order": "none"}, "notes_on_the_results": {"notes": ["The rest of the states lies in shells that aren't named, such as most elements' outer s, or in no orbital, as between the atoms. At the highest filled state it is so large that the named shells are a poor description. Most metals' empty p shells aren't projected on, so their neighbours' counts and shares take in part of that weight.", "The remaining notes are on the crystal's structure and ground state.", "In r²SCAN, a gap as narrow as this crystal's is often half the real one, or less."]}, "run_times": {"this_property": ["Our DFT code, r²SCAN single point with density of states (6 atoms, 210 k-points, 1,296-point k-mesh for the density of states): 45 s on 16 vCPUs (AMD EPYC)."]}}